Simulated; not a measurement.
{"formula": "MgSc2Ta3N6", "space_group": "C2/m", "property": "relaxed structure and formation energy", "method": {"name": "r²SCAN", "program": "dft", "known_error": "On compounds other than oxides and halides in our tests, it missed measured formation enthalpies by 0.06 eV per atom and volumes by 1.6% on average. Its competing phases and elements may have used any of our builds. Put on one zero, their energies agreed within 0.13 meV per atom in nine of ten, but about one magnetic run in fifty ended in another state."}, "notes": ["A learned potential took the relaxation's first steps, and DFT finished it. No distortion of lower symmetry was looked for, except any that an order of spins or orbitals brings, so the crystal may be unstable against one.", "The values with spin–orbit coupling rest on a further run, with no atom moved. All the others leave it out.", "The hull is built from a list of measured and predicted phases of these elements, in the same method. Most of those were relaxed by a learned potential and then loosely by DFT, which in a few left the potential's cell as it was.", "In our tests the cohesive energies of 22 transition metals missed by 0.4 eV per atom on average, and a compound carries its elements' errors in proportion.", "The states at the Fermi level are averaged over about 0.1 eV.", "A label such as Ta1 counts that element's sites, in the structure's order.", "The formation energy is relative to hcp Mg, hcp Sc (ferromagnetic in r²SCAN, unlike the real metal; the moments lower that metal by about 40 meV per Sc atom), bcc Ta and N₂ molecules.", "Our list of phases has no other structure of this formula, so none was compared."], "values": {"formation_energy_eV_per_atom": -1.587, "energy_above_hull_meV_per_atom": 112, "cohesive_energy_eV_per_atom": 6.78, "band_gap_eV": 0.0, "states_at_fermi_level_per_eV_per_atom": 0.26, "unenhanced_sommerfeld_coefficient_mJ_per_K2_per_mol_of_atoms": 0.62, "density_g_per_cm3": 9.6, "volume_Å3_per_atom": 10.69, "magnetic_order": "none", "formation_energy_with_spin_orbit_eV_per_atom": -1.582, "band_gap_with_spin_orbit_eV": 0.0, "states_at_fermi_level_with_spin_orbit_per_eV_per_atom": 0.26, "dimensions_of_bonding": 3, "is_polar": false, "nearest_neighbours_Å": {"Ta–N": 2.14, "Mg–N": 2.15, "Sc–N": 2.19}, "neighbours": {"Mg": "6 N (2 at 2.15 and 4 at 2.23 Å) [MgN₆ octahedron]", "Sc": "6 N (2 at 2.19 and 4 at 2.24 Å), 3 Sc (1 at 3.08 and 2 at 3.09 Å), 3 Mg (2 at 3.08 and 1 at 3.10 Å) and 6 Ta (2 at 3.14, 2 at 3.15 and 2 at 3.21 Å) [ScN₆ octahedron]", "Ta1": "6 N (4 at 2.18 and 2 at 2.24 Å), 6 Ta (4 at 3.03 and 2 at 3.21 Å), 4 Sc at 3.14 Å and 2 Mg at 3.14 Å [TaN₆ octahedron]", "Ta2": "6 N (2 at 2.14, 2 at 2.16 and 2 at 2.27 Å), 6 Ta (1 at 2.86, 2 at 3.03 and 3 at 3.21 Å), 2 Mg at 3.09 Å and 4 Sc (2 at 3.15 and 2 at 3.21 Å) [TaN₆ octahedron, angles 85 to 96°]", "N1": "3 Ta (2 at 2.14 and 1 at 2.24 Å), 1 Mg at 2.15 Å and 2 Sc at 2.19 Å", "N2": "3 Ta (1 at 2.16, 1 at 2.18 and 1 at 2.27 Å), 1 Mg at 2.23 Å and 2 Sc at 2.24 Å"}, "lowest_mixture_of_other_formulas": [{"formula": "ScTaN2", "space_group": "P6_3/mmc", "share_of_atoms": 0.667, "formation_energy_eV_per_atom": -1.867, "structure_is_from": "the Materials Project"}, {"formula": "Mg2TaN3", "space_group": "C2/m", "share_of_atoms": 0.167, "formation_energy_eV_per_atom": -1.323, "structure_is_by_analogy": true}, {"formula": "MgTa2N3", "space_group": "P6_3/mcm", "share_of_atoms": 0.167, "formation_energy_eV_per_atom": -1.404, "structure_is_from": "the Materials Project"}], "energy_above_that_mixture_meV_per_atom": 112}, "structure": {"cell": {"a": 5.336, "b": 9.288, "c": 5.468, "beta": 108.85}, "sites": [["Mg", "2a", 0, 0, 0], ["Sc", "4g", 0, 0.3342, 0], ["Ta", "2d", 0, 0.5, 0.5], ["Ta", "4h", 0, 0.154, 0.5], ["N", "4i", 0.2471, 0, 0.7578], ["N", "8j", 0.2494, 0.3341, 0.7397]], "relaxed_in": "r²SCAN", "before_relaxation": {"source": "a calculated one from the Alexandria database", "space_group": "C2/m", "cell": {"a": 5.367, "b": 9.341, "c": 5.498, "beta": 108.96}, "sites": [["Mg", "2a", 0, 0, 0], ["Sc", "4g", 0, 0.3343, 0], ["Ta", "2d", 0, 0.5, 0.5], ["Ta", "4h", 0, 0.1564, 0.5], ["N", "4i", 0.2455, 0, 0.7553], ["N", "8j", 0.2497, 0.3346, 0.7404]]}}, "notes_on_the_results": {"notes": ["Through its 6 N, Mg shares edges with 6 Sc and 6 Ta, and corners with 6 Ta. Through its 6 N, Sc shares edges with 3 Mg, 3 Sc and 6 Ta, and corners with 6 Ta. Through its 6 N, each Ta shares edges with 2 Mg, 4 Sc and 6 Ta, and corners with 2 Mg and 4 Sc.", "No lower state came from starting with parallel spins."]}, "run_times": {"relaxation_and_ground_state": ["The learned potential PET-MAD, first guess at the structure, which DFT may not use (12 atoms): 12 s on 4 vCPUs (Intel Xeon).", "r²SCAN single point, 2 runs (12 atoms): 11 s (80 k-points, spin-polarised) and 11 s (294 k-points, light settings) on 4 vCPUs (AMD EPYC).", "r²SCAN single point, 3 runs (12 atoms): from 8 s (294 k-points, spin-polarised, light settings) to 9 s (9×9×9 k-mesh) on 16 vCPUs (AMD EPYC), summing to 25 s.", "r²SCAN relaxation, 2 runs (12 atoms): 10 s (288 k-points, 6 steps) and 18 s (9×9×9 k-mesh, 4 steps) on 16 vCPUs (AMD EPYC).", "r²SCAN single point with band energies (12 atoms, 360 k-points, bands at 476 k-points): 17 s on 16 vCPUs (Intel Xeon).", "r²SCAN single point with density of states (12 atoms, 180 k-points, 1,440-point k-mesh for the density of states): 10 s on 16 vCPUs (AMD EPYC).", "r²SCAN+SOC single point with density of states (12 atoms, 180 k-points, 1,440-point k-mesh for the density of states): 30 s on 16 vCPUs (AMD EPYC).", "Together these used 32 vCPU-minutes."]}}